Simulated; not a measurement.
{"formula": "InUCl6", "space_group": "R-3", "property": "refractive index and optical absorption", "method": {"name": "r²SCAN+U by independent particles, moved to HSE06's gap, without excitons, local fields, phonons or spin–orbit coupling", "program": "dft", "known_error": "We have no test on magnets, and in our tests on 54 other crystals with direct gaps over 1.2 eV, it missed the refractive index measured below the gap by 3% on average."}, "notes": ["In a magnet one shift for all transitions is crude, and those within an ion's own shell, which colour many such crystals, are missing. With uranium, spin–orbit coupling could lower the edge by anything from almost nothing to about 1.2 eV, and no value from this spectrum is corrected for that. If p, d or f levels of uranium form a band edge, spin–orbit coupling mixes them, which can brighten a weak or forbidden transition, though not one that parity forbids. r²SCAN+U misplaces the f levels of uranium, so the transitions from or to them are unreliable.", "Spin–orbit coupling, which is left out, splits a partly filled f shell, and may change the gap and this spectrum markedly.", "The onsets share the error of HSE06's gap. We have no test on such magnets, and in our tests on four magnetic dioxides of actinides HSE06 missed the measured gap by 0.3 eV on average.", "The remaining notes are on the crystal's structure and ground state.", "The ground state's moments on uranium are the spins alone, without the orbital moments that spin–orbit coupling brings. The real moments on uranium, and their order, may be quite different, or they may vanish.", "In our tests on UO₂, CeO₂ and CeF₃, the gap in r²SCAN+U was about 1 to 3 eV too narrow (against the measured gaps in Chen and Kaltsoyannis, J. Phys. Chem. C 126, 11426, 2022; Lukens et al., Chemical Science, 2023; and Itoh et al., Journal of Luminescence, 2009).", "With spin–orbit coupling a gap in r²SCAN+U is usually too narrow, so it needn't be nearer the real one than the gap without.", "r²SCAN+U can choose the wrong magnetic order, or give one to a crystal that really has none."], "caution": "Some of these results are doubtful; see the notes after them.", "structure": {"cell": {"a": 6.851, "c": 19.299}, "sites": [["In", "3a", 0, 0, 0], ["U", "3b", 0, 0, 0.5], ["Cl", "18f", 0.0118, 0.3873, 0.0907]], "relaxed_in": "r²SCAN+U (U = 1 eV on uranium)", "starting_structure": "a calculated one from the Open Quantum Materials Database"}, "values": {"refractive_index_at_long_wavelengths": 1.98, "electronic_permittivity": 3.93, "refractive_index_at_589_nm": 2.23, "refractive_index_at_589_nm_by_polarisation": {"across c": 2.21, "along c": 2.28}, "birefringence_at_long_wavelengths": 0.028, "birefringence_at_589_nm": 0.083, "abbe_number": null, "onset_of_direct_absorption_at_1_per_μm_eV": 2.42, "onset_above_band_gap_eV": 0.06, "onset_of_direct_absorption_at_10_per_μm_eV": 2.44, "direct_absorption_at_589_nm_per_μm": 0, "efficiency_of_an_ideal_solar_cell_0.5_μm_thick_by_direct_absorption_percent": 12.4}, "ground_state": {"method": "r²SCAN+U", "program": "dft", "energy_above_hull_meV_per_atom": 186, "magnetic_order": "antiferromagnetic"}, "notes_on_the_results": {"notes": ["Every transition is moved up by 0.83 eV, which makes the least direct gap 2.42 eV, as in HSE06. The band gap in HSE06 is 2.36 eV, and without phonons nothing is absorbed between the two.", "The transition across r²SCAN+U's least direct gap is weak: its Kane energy 2|p|²/m is 0.34 eV, as a mean over polarisations (0.24 across c and 0.55 along c). That is summed over the 2 transitions within about 0.03 eV of the lowest. The first transition at that point whose mean Kane energy is 1 eV or more lies 3.05 eV higher. But absorption is strong just above that gap, so the transition across the least direct gap doesn't describe the edge.", "Up to 9 eV, the mean ε₂, smoothed by 0.1 eV, has 9 peaks, of which the lowest in energy and the most prominent are 3.8 at 2.5 eV, 2.4 at 4.2 eV, 4.2 at 6.0 eV and 4.0 at 7.6 eV.", "The mean index rises by 0.4597 from 656 to 486 nm, for an Abbe number of 2.7, which doesn't count, since the crystal absorbs at or near those wavelengths.", "Sunlight (AM1.5G) offers 8.0 mA/cm² above the band gap of 2.36 eV, of which a film 500 nm thick on a mirror, with no reflection at its front, absorbs 6.5 by direct transitions. With only the radiative loss of a perfect absorber with that gap, a film's efficiency would be 12.4%.", "The order of its spins splits polarisations that the given structure makes alike, so the spread of the onsets is unsure, and the birefringence may owe something to that order."]}, "run_times": {"this_property": ["HSE06 single point with band energies, 2 runs (16 atoms, 18 k-points, bands at 7 k-points, spin-polarised): 6.0 to 6.8 min each on 32 vCPUs (Intel Xeon).", "PBEsol+U single point, 2 runs (16 atoms, 8 k-points, spin-polarised): 17 to 30 s each on 4 vCPUs (Intel Xeon).", "PBEsol+U search for the lowest filling of the orbitals (16 atoms, 8 k-points, spin-polarised, light settings): 72 s on 4 vCPUs (Intel Xeon).", "r²SCAN+U single point with independent-particle optics, 2 runs (16 atoms, 100 k-points, spin-polarised): 32 s (1 k-point for the optics, 56 empty bands) and 52 min (115 empty bands, k·p interpolation between the k-points) on 16 vCPUs (AMD EPYC).", "Together these used 21 vCPU-hours."]}}